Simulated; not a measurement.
{"formula": "C8H20Br2CoN4O4", "space_group": "P2_1/c", "property": "relaxed structure and formation energy", "method": {"name": "r²SCAN+rVV10", "program": "dft", "known_error": "On molecular and organic crystals with hydrogen in our tests, none with a Hubbard U, it put 14 formation energies 0.1 eV per atom below their measured enthalpies, and made volumes 5% too small, on average. Its competing phases and elements may have used any of our builds. Put on one zero, their energies agreed within 0.13 meV per atom in nine of ten, but about one magnetic run in fifty ended in another state."}, "notes": ["The hull is built from a list of measured and predicted phases of these elements, in the same method. Most of those were relaxed by a learned potential and then loosely by DFT, which in a few left the potential's cell as it was.", "In our tests the cohesive energies of 22 transition metals missed by 0.4 eV per atom on average, and a compound carries its elements' errors in proportion.", "The formation energy leaves out zero-point energy, which matters with so much hydrogen.", "The cohesive energy is relative to free atoms, and not to free molecules.", "An organic compound can lie far above the hull and still keep, since its bonds change only over high barriers.", "The groups are judged by their atoms' distances, and leave out bonds to metals.", "A label such as N1 counts that element's sites, in the structure's order.", "Our list of phases has no other structure of this formula, so none was compared.", "Without a U, the gap in r²SCAN+rVV10 of a compound with moments on an open d shell can be several times too narrow.", "r²SCAN+rVV10 can choose the wrong magnetic order, or give one to a crystal that really has none."], "caution": "Some of these results are doubtful; see the notes after them.", "structure": {"cell": {"a": 7.534, "b": 11.943, "c": 8.761, "beta": 89.95}, "sites": [["N", "4e", 0.1144, 0.1637, 0.0097], ["N", "4e", 0.2118, 0.5645, 0.3675], ["H", "4e", 0.0568, 0.7031, 0.6356], ["H", "4e", 0.0773, 0.5843, 0.1743], ["H", "4e", 0.2855, 0.1366, 0.493], ["H", "4e", 0.3098, 0.1408, 0.1584], ["H", "4e", 0.3257, 0.6517, 0.0221], ["H", "4e", 0.1738, 0.1339, 0.6675], ["H", "4e", 0.3609, 0.5607, 0.5386], ["H", "4e", 0.4225, 0.7037, 0.1936], ["H", "4e", 0.4056, 0.1623, 0.6657], ["H", "4e", 0.4651, 0.5652, 0.137], ["Co", "2a", 0, 0, 0], ["C", "4e", 0.207, 0.5921, 0.2266], ["C", "4e", 0.2386, 0.2033, 0.0931], ["C", "4e", 0.281, 0.176, 0.6055], ["C", "4e", 0.3631, 0.6306, 0.1384], ["O", "4e", 0.0247, 0.2465, 0.9296], ["O", "4e", 0.381, 0.5722, 0.4288], ["Br", "4e", 0.1877, 0.562, 0.7456]], "relaxed_in": "r²SCAN+rVV10", "before_relaxation": {"source": "a measured one from the Crystallography Open Database", "space_group": "P2_1/c", "cell": {"a": 7.582, "b": 12.137, "c": 9.214, "beta": 94.8}, "sites": [["N", "4e", 0.1248, 0.1605, 0.0053], ["N", "4e", 0.1996, 0.561, 0.367], ["H", "4e", 0.003, 0.702, 0.653], ["H", "4e", 0.0723, 0.5764, 0.1815], ["H", "4e", 0.2379, 0.1388, 0.5261], ["H", "4e", 0.2832, 0.1563, 0.1743], ["H", "4e", 0.2911, 0.6255, 0.0435], ["H", "4e", 0.3121, 0.1521, 0.6929], ["H", "4e", 0.367, 0.569, 0.501], ["H", "4e", 0.3686, 0.6974, 0.1798], ["H", "4e", 0.4328, 0.1863, 0.5658], ["H", "4e", 0.4328, 0.5729, 0.1621], ["Co", "2a", 0, 0, 0], ["C", "4e", 0.1858, 0.5844, 0.2323], ["C", "4e", 0.2389, 0.2024, 0.0963], ["C", "4e", 0.3116, 0.1841, 0.5952], ["C", "4e", 0.3321, 0.6234, 0.1472], ["O", "4e", 0.073, 0.2343, 0.8951], ["O", "4e", 0.3723, 0.576, 0.4281], ["Br", "4e", 0.2047, 0.5624, 0.733]]}}, "values": {"formation_energy_eV_per_atom": -0.239, "energy_above_hull_meV_per_atom": 336, "cohesive_energy_eV_per_atom": 4.01, "band_gap_eV": 1.69, "gap_is_direct": true, "least_direct_gap_eV": 1.69, "density_g_per_cm3": 1.92, "volume_Å3_per_atom": 10.11, "magnetic_order": "antiferromagnetic", "kind_of_order_is_decided_in_this_method": false, "net_moment_μB_per_formula_unit": 0.0, "covalent_groups_of_non_metals_per_formula_unit": {"C2H5NO": 4}, "dimensions_of_bonding": 0, "is_polar": false, "nearest_neighbours_Å": {"H–O": 0.98, "H–C": 1.08, "N–C": 1.28, "N–Co": 2.12, "H–Br": 2.18}, "neighbours": {"N1 and N2": "1 C at 1.28 Å, 1 O at 1.39 Å (C–N–O 112 to 113°) and 1 Co at 2.12 to 2.14 Å", "H1 and H7": "1 O at 0.98 to 0.99 Å, facing 1 Br at 2.18 to 2.23 Å (O–H···Br 152 to 161°)", "H2, H3, H4, H5, H6, H8, H9 and H10": "1 C at 1.08 to 1.10 Å", "Co": "4 N (2 at 2.12 and 2 at 2.14 Å) and 2 Br at 2.68 Å [CoN₄Br₂ octahedron, angles 87 to 93°]", "C1 and C2": "1 H at 1.08 Å, 1 N at 1.28 Å and 1 C at 1.48 Å (N–C–C 124°)", "C3 and C4": "3 H at 1.09 to 1.10 Å and 1 C at 1.48 Å", "O1 and O2": "1 H at 0.98 to 0.99 Å and 1 N at 1.39 Å", "Br": "2 H at 2.18 and 2.23 Å (bonded to other atoms) and 1 Co at 2.68 Å"}, "lowest_mixture_of_other_formulas": [{"formula": "NH4Br", "space_group": "P-43m", "share_of_atoms": 0.308, "formation_energy_eV_per_atom": -0.6, "structure_is_from": "the Materials Project"}, {"formula": "(NH4)2CO3·H2O", "space_group": "Pnma", "share_of_atoms": 0.218, "formation_energy_eV_per_atom": -0.855, "structure_is_from": "OQMD"}, {"formula": "C", "share_of_atoms": 0.192}, {"formula": "NH3·H2O", "space_group": "Pbca", "share_of_atoms": 0.179, "formation_energy_eV_per_atom": -0.675}, {"formula": "H2O", "space_group": "R-3", "share_of_atoms": 0.077, "formation_energy_eV_per_atom": -1.067, "structure_is_from": "the Materials Project"}, {"formula": "Co", "share_of_atoms": 0.026}], "energy_above_that_mixture_meV_per_atom": 336}, "measured": ["The calculation began from the structure of COD 7010311 (Hierso et al., Journal of the Chemical Society, Dalton Transactions, 2001, doi:10.1039/b007919g)."], "notes_on_the_results": {"notes": ["DFT reaches this structure both by itself and after a learned potential has taken the relaxation's first steps. No distortion of lower symmetry was looked for, except any that an order of spins or orbitals brings, so the crystal may be unstable against one.", "The crystal's relaxation moved far from the starting structure.", "Its volume ends 7% smaller than in the measured structure from which it began. The calculation leaves out thermal and zero-point expansion.", "The strongest bonds, judged by their lengths, form separate CoC₈O₄N₄H₂₀Br₂ groups, and the shortest contact between those is H–O at 2.35 Å. Between atoms other than H it is O–O at 2.78 Å.", "The formation energy is relative to N₂ molecules, H₂ molecules, ferromagnetic fcc Co (lower in r²SCAN+rVV10 than its usual form), graphite, O₂ molecules and solid Br₂.", "The magnetic order is undecided, since the lowest states are too close to rank with confidence. The spins lie 7.4 Å or more apart and hardly couple, so they would be paramagnetic at all but the lowest temperatures.", "The band gap is direct, at Γ."]}, "run_times": {"relaxation_and_ground_state": ["The learned potential PET-OMat, first guess at the structure, which DFT may not use (78 atoms): 39 s on 4 vCPUs (Intel Xeon).", "r²SCAN+rVV10 single point, 16 runs: from 7 s (78 atoms, 8 k-points, light settings) to 72 s (156 atoms, 12 k-points, spin-polarised, light settings) on 16 vCPUs, summing to 7.6 min.", "r²SCAN+rVV10 relaxation, 8 runs (spin-polarised): from 19 s (78 atoms, 12 k-points, 2 steps) to 3.8 min (156 atoms, 6 k-points, 21 steps) on 16 vCPUs, summing to 13 min.", "r²SCAN+rVV10 single point with band energies, 2 runs (78 atoms, 60 k-points, spin-polarised): 57 s (bands at 17 k-points) and 84 s (bands at 82 k-points) on 16 vCPUs (AMD EPYC).", "Together these used 6.0 vCPU-hours."]}}